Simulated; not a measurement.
{"formula": "SrRhZn3", "space_group": "P4/nmm", "property": "plasma frequency and Fermi velocity", "method": {"name": "r²SCAN", "program": "The DFT code and BoltzTraP2 26.3.1", "known_error": "In our tests on 28 metals, its plasma frequencies missed the measured ones by 13% in the median and were mostly too high, most of all in the magnets Fe and FeSn, at 1.7 and 2.6 times the measured."}, "notes": ["BoltzTraP2 interpolated the bands from 648 irreducible k-points. The sums over the Fermi surface are at 300 K, without spin–orbit coupling. The plasma frequency is Drude's, unscreened. All electrons are taken to have one mean free path λ, which isn't calculated. Correlations that make electrons heavier are left out."], "structure": {"origin_choice": 2, "cell": {"a": 6.386, "c": 5.05}, "sites": [["Sr", "2a", 0.75, 0.25, 0], ["Rh", "2c", 0.25, 0.25, 0.3121], ["Zn", "2c", 0.25, 0.25, 0.8219], ["Zn", "4e", 0, 0, 0.5]], "relaxed_in": "r²SCAN", "starting_structure": "a calculated one from the Open Quantum Materials Database"}, "values": {"plasma_frequency_eV": 4.23, "rms_fermi_velocity_1e5_m_per_s": 5.76, "resistivity_times_mean_free_path_1e-16_ohm_m2": 16.7, "lowest_plasma_frequency_eV": 4.04, "highest_plasma_frequency_eV": 4.32, "resistivity_times_mean_free_path_along_best_axis_1e-16_ohm_m2": 16.3, "resistivity_times_mean_free_path_along_worst_axis_1e-16_ohm_m2": 16.9}, "ground_state": {"method": "r²SCAN", "program": "dft", "energy_above_hull_meV_per_atom": 4, "magnetic_order": "none"}, "notes_on_the_results": {"notes": ["The plasma frequency is 4.32 eV in the ab plane and 4.04 along c, with a root mean square of 4.23. On their own k-mesh, these sums have 0.42 states per eV and atom at the Fermi level.", "The resistivity times λ is 16.9 × 10⁻¹⁶ Ω m² in the ab plane and 16.3 along c, with a harmonic mean of 16.7."]}, "run_times": {"this_property": ["r²SCAN single point with band energies (10 atoms, 216 k-points, bands at 48 k-points): 25 s on 4 vCPUs (Intel Xeon).", "r²SCAN single point with band energies, 6 runs (10 atoms, 216 k-points): from 11 s (bands at 112 k-points) to 32 s (bands at 648 k-points) on 16 vCPUs (AMD EPYC), summing to 1.7 min.", "BoltzTraP2, band interpolation and Boltzmann transport, 4 runs (10 atoms, 5 bands): from 5 s (48 irreducible k-points) to 6 s (648 irreducible k-points) on 4 vCPUs (Intel Xeon), summing to 22 s.", "Together these used 31 vCPU-minutes."]}}